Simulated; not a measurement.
{"formula": "Ba7Br2Cl12", "space_group": "P-6", "property": "lattice thermal conductivity", "of": {"temperature_K": 300}, "method": {"name": "the phonons' Boltzmann equation with three-phonon, four-phonon and isotope scattering, and wave-like tunnelling between branches, on forces from r²SCAN+rVV10", "program": "The DFT code, phono3py 4.13 and FourPhonon 1.3, with our own scripts for the force constants", "known_error": "In our test of r²SCAN near 300 K on 7 crystals with such strongly damped phonons, it was typically a factor of 1.4 from the measured value, and mostly too low."}, "notes": ["Br and Cl are ordered here on sites with like surroundings, over which a real sample may mix them at random. The conductivity is the ordered model's. Scattering by disorder is left out, so the disordered alloy's may be several times lower, above all where it mixes unlike masses.", "The conductivity is a mean over directions, for the perfect lattice as it is at 0 K, whether or not that survives to this temperature.", "The force constants were fitted to the forces in 68 randomly displaced supercells, with Born charges found by perturbation theory with r²SCAN.", "The strongest bonds set the cubic forces' share, which says little of a loosely held atom.", "The carriers' medians are weighted by the heat that each mode carries, and that of the free path needn't be the product of the other two. These medians follow whichever modes still carry the heat, so more scattering can raise them.", "Branches are counted from the lowest at each wavevector.", "The phonons' mesh has 325 wavevectors, and a listed mode's share of the heat is that of all its equivalent wavevectors together. The modes nearest Γ also stand for the longer waves that the mesh misses, so their shares, and those of the lowest frequencies, depend on the mesh. The four-phonon rates are sampled at random, so the lifetime and share of a mode that is scattered mostly that way can be far off.", "Tunnelling between branches is in the conductivity, and is left out of the shares of the heat and of the medians.", "An element's sites are numbered in the order in which the structure lists them.", "Wavevectors q are in the reciprocal axes of the conventional cell.", "The remaining notes are on the crystal's structure and ground state.", "The gap of a halide in r²SCAN+rVV10 is typically 25 to 35% too narrow, by our tests."], "caution": "Some of these results are doubtful; see the notes after them.", "structure": {"cell": {"a": 12.467, "c": 4.704}, "sites": [["Ba", "1a", 0, 0, 0], ["Ba", "3j", 0.4161, 0.1241, 0], ["Ba", "3k", 0.1272, 0.7118, 0.5], ["Br", "1c", "1/3", "2/3", 0], ["Br", "1f", "2/3", "1/3", 0.5], ["Cl", "3j", 0.1165, 0.2785, 0], ["Cl", "3j", 0.4335, 0.3753, 0], ["Cl", "3k", 0.0487, 0.437, 0.5], ["Cl", "3k", 0.2217, 0.127, 0.5]], "relaxed_in": "r²SCAN+rVV10", "starting_structure": "a calculated one from the Alexandria database"}, "values": {"conductivity_W_per_m_K": 0.45, "conductivity_by_axis_W_per_m_K": {"a": 0.4, "b": 0.4, "c": 0.54}, "isotopically_pure_conductivity_W_per_m_K": 0.45, "conductivity_in_100_nm_grains_W_per_m_K": 0.42, "conductivity_by_axis_within_one_100_nm_grain_W_per_m_K": {"a": 0.38, "b": 0.38, "c": 0.51}, "frequency_below_which_heat_is_carried_in_100_nm_grains_cm-1": {"50%": 29, "90%": 117}, "percent_of_heat_by_the_lowest_three_branches_in_100_nm_grains": 59, "lattice_thermal_diffusivity_mm2_per_s": 0.34, "isochoric_heat_capacity_MJ_per_m3_K": 1.33, "heat_carriers": {"median_free_path_nm": 5.4, "median_speed_km_per_s": 1.6, "median_lifetime_ps": 3.4, "percent_of_heat_capacity_that_carries_half_the_heat": 0.76}, "frequency_below_which_heat_is_carried_cm-1": {"50%": 28, "90%": 108}, "percent_of_heat_by_frequency_cm-1": {"0 to 20": 26, "20 to 40": 40, "40 to 60": 8, "60 to 80": 10, "80 to 100": 5, "100 to 120": 2, "120 to 140": 2, "140 to 160": 1, "160 to 180": 2, "over 180": 4}, "percent_of_heat_by_branch": {"1": 17, "2": 23, "3": 24, "4": 2, "5": 1, "6": 1, "7 to 63": 32}, "modes_that_carry_the_most_heat": [{"branch": 3, "at": "q = (1/5, 0, 0)", "equivalent_wavevectors": 6, "frequency_cm-1": 23, "speed_km_per_s": 3.5, "lifetime_ps": 9.1, "percent_of_heat": 10.8}, {"branch": 2, "at": "q = (1/5, 0, 1/13)", "equivalent_wavevectors": 12, "frequency_cm-1": 15, "speed_km_per_s": 1.8, "lifetime_ps": 15, "percent_of_heat": 7.7}, {"branch": 3, "at": "q = (0, 0, 1/13)", "equivalent_wavevectors": 2, "frequency_cm-1": 18, "speed_km_per_s": 3.3, "lifetime_ps": 16, "percent_of_heat": 5.3}, {"branch": 3, "at": "q = (1/5, 0, 1/13)", "equivalent_wavevectors": 12, "frequency_cm-1": 28, "speed_km_per_s": 2.9, "lifetime_ps": 3.7, "percent_of_heat": 4.9}, {"branch": 1, "at": "q = (1/5, 0, 0)", "equivalent_wavevectors": 6, "frequency_cm-1": 11, "speed_km_per_s": 1.7, "lifetime_ps": 13, "percent_of_heat": 4.0}, {"branch": 1, "at": "q = (1/5, 0, 1/13)", "equivalent_wavevectors": 12, "frequency_cm-1": 14, "speed_km_per_s": 1.7, "lifetime_ps": 5.9, "percent_of_heat": 2.8}, {"branch": 2, "at": "q = (1/5, 0, 2/13)", "equivalent_wavevectors": 12, "frequency_cm-1": 22, "speed_km_per_s": 1.7, "lifetime_ps": 6.0, "percent_of_heat": 2.2}, {"branch": 2, "at": "q = (1/5, 1/5, 1/13)", "equivalent_wavevectors": 12, "frequency_cm-1": 21, "speed_km_per_s": 1.7, "lifetime_ps": 4.9, "percent_of_heat": 1.9}], "heat_capacity_weighted_anharmonic_linewidth_percent_of_frequency": 7.0, "that_linewidth_without_four_phonon_scattering_percent": 4.5, "cubic_forces_at_classical_thermal_displacements_percent_of_harmonic": 21, "four_phonon_percent_of_heat_carrying_phonons_scattering": 22, "tunnelling_percent_of_conductivity": 49}, "ground_state": {"method": "r²SCAN+rVV10", "program": "dft", "energy_above_hull_meV_per_atom": 28, "magnetic_order": "none"}, "notes_on_the_results": {"notes": ["The conductivity would be 19% higher without four-phonon scattering, and 1% lower in the relaxation-time approximation.", "Our own correction for the longest sound waves, which phono3py's mesh samples poorly, gives 8% of the conductivity.", "The grains' walls are taken to scatter every phonon. The conductivity in grains includes 0.22 W/(m K) of tunnelling, which was calculated again with the walls' scattering added to the modes' widths. The values by axis within one grain include tunnelling.", "Tunnelling isn't calculated again for the mean values without four-phonon scattering and with one isotope of each element, but is held at 0.22 W/(m K).", "By the fitted force constants, the lowest optical mode at Γ is 39 cm⁻¹, moving the atoms mostly along c, with 52% of its kinetic energy on Ba (47% on Ba1) and 46% on Br (45% on Br1); and the lowest mode of the waves that double the cell, at M, is 24 cm⁻¹, moving the atoms mostly along c, with 67% of its kinetic energy on Ba (32% on Ba2 and 24% on Ba3), 23% on Cl and 10% on Br (10% on Br1). Under 40 cm⁻¹ the fit can be off by tens of cm⁻¹, and can hide a weak instability. A mode can be low because its atoms are heavy, so these shares needn't show which atom is held most loosely.", "At 300 K its phonons are strongly damped. Heat then also shifts their frequencies, which is left out, and can change the value by a third or more.", "A separate calculation of its harmonic spectrum, by frozen waves, found no imaginary mode at its own wavevectors."]}, "run_times": {"this_property": ["Drawing of randomly displaced supercells: 1 s on 4 vCPUs (Intel Xeon).", "r²SCAN+rVV10 single point, 64 runs: from 6 s (84 atoms, 1 k-point) to 57 s (105 atoms, 3 k-points) on 16 vCPUs, summing to 22 min.", "r²SCAN+rVV10 single point, 8 runs (63 atoms, 1 k-point): 29 to 35 s each on 4 vCPUs (Intel Xeon), summing to 4.2 min.", "r²SCAN DFPT permittivity and Born charges with their ground state (21 atoms, 20 k-points, further k-points of its own for the field's response): 23 s on 16 vCPUs (Intel Xeon).", "phono3py and FourPhonon, phonon Boltzmann transport with three-phonon scattering and randomly sampled four-phonon processes, after a fit of force constants to given forces (21 atoms, 325 three-phonon q-points): 2.8 min on 16 vCPUs (AMD EPYC).", "Together these used 7.0 vCPU-hours."]}}